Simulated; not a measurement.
{"formula": "CuFeP2O7", "space_group": "P1", "property": "altermagnetism and spin splitting", "method": {"name": "r²SCAN+U (U = 2.5 eV on Fe)", "program": "dft", "known_error": "Its classing of a given order agreed with a second analysis for all 137 antiferromagnets in our tests, so it is as sure as the calculated order and structure."}, "notes": ["In the calculated order, spins are parallel out to 3.46 Å, and opposed in all of the Cu–Fe pairs at 3.49 Å and in none of the Cu–Cu pairs at 4.53 Å. The real crystal's pattern can be another.", "The remaining notes are on the crystal's structure and ground state.", "r²SCAN binds monovalent Cu in oxides too weakly against divalent Cu and the metal, by about 0.1 eV for each Cu atom in our test against measurement. So it makes Cu₂O unstable against CuO and Cu, though the real one is stable.", "r²SCAN+U can choose the wrong magnetic order, or give one to a crystal that really has none.", "With a U, an order of the d orbitals can distort a crystal far more than it really does."], "caution": "The crystal's structure or ground state is in some doubt; see the notes after the results.", "structure": {"cell": {"a": 4.526, "b": 5.246, "c": 5.406, "alpha": 102.56, "beta": 99.16, "gamma": 100.17}, "sites": [["Cu", "1a", 0, 0, 0], ["Fe", "1a", 0.0027, 0.6259, 0.3877], ["P", "1a", 0.4217, 0.5039, 0.9059], ["P", "1a", 0.6048, 0.0837, 0.4915], ["O", "1a", 0.2282, 0.3736, 0.0716], ["O", "1a", 0.2493, 0.6463, 0.7397], ["O", "1a", 0.2993, 0.9255, 0.317], ["O", "1a", 0.5215, 0.2576, 0.7369], ["O", "1a", 0.7271, 0.6868, 0.0622], ["O", "1a", 0.7797, 0.2564, 0.3498], ["O", "1a", 0.8006, 0.9114, 0.6102]], "relaxed_in": "r²SCAN+U (U = 2.5 eV on Fe)", "starting_structure": "a calculated one from the Open Quantum Materials Database"}, "values": {"is_altermagnet": false, "largest_spin_moment_within_a_sphere_μB": 3.58}, "ground_state": {"method": "r²SCAN+U", "program": "dft", "energy_above_hull_meV_per_atom": 20, "magnetic_order": "antiferromagnetic"}, "notes_on_the_results": {"notes": ["It isn't an altermagnet, since a translation takes one spin's atoms to the other's, which makes the two spins' bands the same at every k-point. None of the orders that were searched is one.", "The remaining notes are on the crystal's structure and ground state.", "The crystal's relaxation began in space group C2 with 11 atoms in the primitive cell, and didn't keep that symmetry.", "The crystal has moments on Cu, which has no U, and in our tests on such compounds so narrow a gap in r²SCAN+U was typically a seventh of HSE06's."]}}